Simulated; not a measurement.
{"formula": "Sr2Pd4AgSn3", "space_group": "P-4m2", "property": "Mössbauer parameters", "of": {"nucleus": "119Sn"}, "method": {"name": "r²SCAN", "program": "dft", "known_error": "In our tests its isomer shifts missed 27 measured ones by 0.12 mm/s on average, and its splittings were typically a quarter off, and too large for tin(II)."}, "notes": ["The parameters are for atoms at rest. Velocities are for the γ ray of 23.87 keV. The splitting has the sign of eQVzz, for the excited level's tabulated quadrupole moment Q of −132 mb (Stone, IAEA, INDC(NDS)-0833, 2021). A site's number counts its element's sites in the structure's order.", "The isomer shift is against CaSnO₃ or SnO₂, from the density at the nucleus by a straight line that is fitted to the measured shifts of 27 sites. How well it ranks similar crystals hasn't been tested.", "Spin–orbit coupling is left out, which can move the gradients at and beside Sn. In our tests it moved some heavy elements' by next to nothing, and Bi's in Bi₂Se₃ by over half."], "structure": {"cell": {"a": 4.588, "c": 10.86}, "sites": [["Sr", "2g", 0, 0.5, 0.2524], ["Pd", "1a", 0, 0, 0], ["Pd", "1b", 0.5, 0.5, 0], ["Pd", "2g", 0, 0.5, 0.6346], ["Ag", "1c", 0.5, 0.5, 0.5], ["Sn", "1d", 0, 0, 0.5], ["Sn", "2g", 0, 0.5, 0.8764]], "relaxed_in": "r²SCAN", "starting_structure": "a calculated one from the Alexandria database"}, "values": {"sites": {"Sn1": {"isomer_shift_mm_per_s": 1.92, "quadrupole_splitting_mm_per_s": 0.84, "Vzz_1e21_V_per_m2": -10.1, "asymmetry": 0, "Vzz_axis": "along c"}, "Sn2": {"isomer_shift_mm_per_s": 1.81, "quadrupole_splitting_mm_per_s": 0.16, "Vzz_1e21_V_per_m2": -1.92, "asymmetry": 0.38, "Vzz_axis": "along c (towards a neighbouring Pd)"}}, "mean_isomer_shift_mm_per_s": 1.85}, "ground_state": {"method": "r²SCAN", "program": "dft", "energy_above_hull_meV_per_atom": 8, "magnetic_order": "none"}, "notes_on_the_results": {"notes": ["At Sn2, a coarser mesh of k-points changes the quadrupole splitting by 0.02 mm/s.", "By Löwdin's projections, Sn1's valence shell holds 1.42 s and 2.90 p electrons, of which the p orbital along the axis of Vzz holds 1.02 electrons, and the two across it 0.94 each on average; Sn2's valence shell holds 1.36 s and 2.83 p electrons, of which the p orbital along the axis of Vzz holds 0.93 electrons, and the two across it 0.95 each on average. These counts move charge from anions to cations, so they compare only between sites with like neighbours, and to about 0.03 electron. In our tests an imbalance of under 0.2 electron followed the gradient poorly. In a few test crystals an s electron was worth about +3.6 mm/s of shift, and a p electron −0.4."]}, "run_times": {"this_property": ["r²SCAN single point with electric field gradients (10 atoms, 1,690 k-points): 31 s on 16 vCPUs (AMD EPYC).", "r²SCAN single point with electric field gradients (10 atoms, 784 k-points): 60 s on 4 vCPUs (AMD EPYC).", "r²SCAN single point (10 atoms, 384 k-points): 48 s on 4 vCPUs (AMD EPYC).", "Together these used 15 vCPU-minutes."]}}